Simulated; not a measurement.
{"film": "CuAl2", "face": "θ-CuAl₂(001)", "precursor": "[Cu(Me-amd)]2", "co_reactants": ["Al(N(CH3)2)3", "H2"], "abbreviations": {"HMe-amd": "N,N'-dimethylacetamidine, C4H10N2", "Me-amd": "N,N'-dimethylacetamidinate, C4H9N2"}, "about": "A calculated cycle of thermal atomic layer deposition (ALD), in growth on one face of the film itself, so it says nothing of nucleation on another material. Its values are calculated, and use a measurement only where they say so. The precursor and the process may never have been tried, and volatility wasn't calculated. * marks an adsorbed species, (g) a gas and (s) a solid. Formulas show which atoms are joined, and no multiple bonds.", "caveat": "In rev-vdW-DF2's tests of this slab with Cl, CO and an adatom, a finer k-mesh than the energies' moved an energy of adsorption by up to 0.07 eV (5.8%), a wider cell (where the site was the same) by 0.02 eV (1.8%), and more held layers by 0.10 eV (8.0%), where the percentages are of those energies' mean size. The film is taken to be this form of the crystal, though it may grow in another, or be amorphous.", "series": ["Thermal ALD on θ-CuAl₂(001) with Al(N(CH3)2)3 and then H2, in which the metal's precursor changes", "Thermal ALD on θ-CuAl₂(001) from [Cu(Me-amd)]2, in which the co-reactant changes", "Thermal ALD from [Cu(Me-amd)]2 and Al(N(CH3)2)3 and then H2, in which the film or its face changes"], "conditions": "[Cu(Me-amd)]2 at 10 Pa for 2 s, then Al(N(CH3)2)3 at 100 Pa for 10 s, then H2 at 100 Pa for 10 s, each followed by 5 s in vacuum. Single Cu(Me-amd) units are in equilibrium with larger molecules, which are taken to land as such units with no barrier. Single Al(N(CH3)2)3 units are in equilibrium with larger molecules, which are taken to land as such units with no barrier.", "method": {"slab": "The slab was cut from the crystal at rev-vdW-DF2's lattice (a = 6.044, c = 4.870 Å), and is 7.1 Å thick, with its lowest 55% of atoms held and Al outermost. In rev-vdW-DF2 it had the lowest surface energy of 29 endings of 9 low-index faces that aren't polar, each in its smallest cell, at chemical potentials midway between those of the film's equilibria with its two neighbouring solids.", "dft": "Plane-wave PAW DFT in our DFT code. Each adsorbed fragment and each step was calculated alone on a slab about 11 to 14 Å wide. Learned potentials proposed poses and paths, and rev-vdW-DF2 gave the structures and the adsorbates' harmonic vibrations. r²SCAN+rVV10, optB88-vdW and RPBE are single points on those. optB88-vdW is close kin to rev-vdW-DF2, so their agreement shows little. RPBE has no dispersion, and can leave a molecule unbound on those structures, which acts as a false barrier to its landing, so its kinetics means little for bulky precursors.", "network": "The steps were listed by rule: the loss of each ligand, the scissions of small fragments, chosen transfers of H and of ligands, and the ways to volatile products. A step outside that list may be faster. A metal complex or silane that any of our cycles doses is taken only in the pose in which it lands, even where a step makes it on the face. Some have a form that is lower by 0.2 to about 2 eV, so such a step can be far too slow. A larger ligand breaks down only by the one or two routes that a rough search with the learned potential PET-MAD found easiest, and takes H in one order. That choice matters: for one Ru precursor, adding other cycles' carbon fragments cut the growth 7 to 600 times, and the precursor's own deposition thousands of times. The co-reactant by itself runs on all this cycle's steps, which depend on the precursor's ligands, so its own deposit, and whether growth counts as self-limited, can differ greatly between cycles on one face.", "rates": "Harmonic transition-state theory, on the adsorbates' own modes less a saddle's lowest, with those under 50 cm⁻¹ raised to that, and ideal gases with their full entropy. There's no tunnelling, and equivalent paths count once. Diffusion and a molecule's landing in its adsorbed state are assumed to have no barrier. An atom joins or leaves a solid, with no barrier, as a bare adatom. On a flat face a lone one usually lies well above the solid, so the last ligand may leave more easily at a real step or island. A metal atom can also do so with one of the face's O, as at a kink, and in a further run with one halogen. Either can give etching, which may or may not be real. Where DFT's layers of a compound film's own elements, or of Al or Zn, gather into islands, atoms also pass straight between those and the solids, which can speed etching as well as growth, though a step's values are a lone adatom's. Other atoms first have to leave theirs.", "simulation": "Our own mean-field rate equations, with 15 sites a nm² and nothing fitted to measurements, ran from the clean face for up to 100 cycles. Residues can go on building up for thousands, so even a growth that isn't marked as still changing may later fall, or stop. By-products never return, one with a metal, Si or B but no C or H leaves no faster than its vapour pressure in that functional allows (where it isn't also a reactant, and the calculated solids and 100 Pa of O2 can make it up; RPBE's is often many powers of ten above the others', and can give false etching), and the face keeps its structure. In a cycle, residues stay on top and block the face, and a solid that their chemical potentials favour is only noted. The precursor was also run by itself, on the steps that all its cycles on this face share, and once more with its metal's carbides, nitrides, oxides and phosphides free to grow and one atomic layer of the film within reach. Any carbon of its own can also become graphite, with no barrier, in a third such run, and in no other. In those three its own O, and its N except on a nitride, are crowded as its other fragments are. No other solid has a surface of its own, so the model can miss the growth of an oxide that ends a real window. The cycles ended sooner only where they repeated exactly, or were very slow to integrate. Any others are marked as still changing if their deposit varied by over 5% plus 0.005 atoms a nm² in the last 30, unless they swing. A swing's mean can depend on the time steps. The metal and each calculated compound of the film's two elements can grow, with no barrier to nucleation or to mixing, though a bare metal atom reaches a compound only through its pure solid, and one atomic layer of the earlier film can react in each cycle, or in the whole of a reactant's run by itself. Many windows rest on that depth. Bare foreign adatoms that are under 1e-20 a site name no solid, unless the face also holds islands of them, or bare carbon chains.", "crowding": "A fragment's binding weakens as in DFT's layers of it, or of one with the same two or more atoms other than H, and steeply beyond the densest, which a small cell can make too sharp for a large ligand. Any other, and NH3, is raised by the layer's spreading pressure times its van der Waals footprint, and if it's volatile by at most its binding. Any attraction in DFT's layers is left out, unless single atoms gather into islands. A gas with a calculated vapour pressure counts as volatile above 1e-4 Pa, a sharp switch that can itself start or stop the growth. Only this cycle's own layers lend their curves, so another cycle on this face may crowd the same fragment differently. A molecule that may lie on top of the layer takes almost no room, so one that evaporates slowly can pile up past a layer. A metal complex's saddle is raised as its reactants are, and any other by the mean of its two sides. There are no hydrogen bonds between unlike species, so NH3 and H2O are hindered too much. In 5678 of our rev-vdW-DF2 calculations of a fragment or a saddle in a layer of another, made after this rule was chosen, the mean rise was 0.52 eV, and 0.80 eV by this rule, whose mean error was 0.50 eV (77% of the rises' mean size). 40% of those layers were of O, CO, Cl or F, and 75% on pure metals. A full layer can jam, since a step's products need their whole size in it, which can give a false lack of growth. Growth can be very sensitive to those sizes: making one residue 7% smaller cut one cycle's a hundredfold, and giving fragments that differ only in H their own sizes, in place of one, moved some onsets by over 200 K, in several functionals alike. The model also assumes that H crowds only H, that bare metal atoms crowd only each other, that a co-reactant's own O, N, halogen, Si, B, Al or Zn species crowd only each other (but for O beside a halide or oxide precursor), and that all the rest crowd each other. In DFT's layers those groups do crowd each other. The assumption stands in for a real layer's defects and for reactions on top of it, so the groups' amounts can add up to more than a real face holds. One further run has a single group. Where a layer was calculated in two cells, and its lone fragment binds more strongly in the wider one than in the narrower, that gain is left out, as is any smaller repulsion."}, "checks_against_measurements": ["This model missed our pass mark against published processes (70% of each outcome right, and temperatures within 50 K, better than guessing their median and 75% in order). So did an earlier version, whose cases guided its changes. It ran at its own doses, on flat faces, and is fitted to no case, but wasn't built blind to any. Growth counted, self-limited or not, at any temperature that the paper tried, unless one foreign solid stayed favoured. The figures are rev-vdW-DF2's. Its new cases are too few for a pass. Of 6 processes that grew the metal, it grew it in 3, but all of those are just old cases with one more dose. In 6 that grew an oxide or a nitride, it grew no metal, but nothing else either. For 7 precursors, its temperatures of decomposition were a mean 219 K from the published ones (42% of the absolute temperature; +162 K with its sign), or 120 K (23%; +40 K) if their carbon can become graphite, against 85 K for guessing their median. Many of the published ones are only upper bounds, and one is disputed. On the old cases, which are no test of the changes, it grew the metal in 19 of the 24 that did (RPBE in 4, and rev-vdW-DF2 in 2 if every adsorbate crowds every other), and wrongly in 3 of the 11 that didn't. It was off by 78 K (16%; +58 K) in 18 lowest reported temperatures of growth, against 47 K for guessing, and by 267 K (50%; +255 K) in 8 of decomposition, or 126 K (24%; +37 K) with graphite, against 86 K. Temperatures outside 50 to 650 °C count as those ends, and without graphite 9 of the 15 precursors didn't decompose below 650 °C. Most of the processes that grew the metal burn the ligands of Ru, Rh or Ir, and none confirms the model's growth from a chloride, or of a silicide or an aluminide.", "Against the tabulated enthalpies of 26 whole reactions of 12 precursors (halides, carbonyls and RuO₄), for each molecule of precursor, the mean absolute error was 1.57 eV (47% of the mean size) in rev-vdW-DF2, 1.59 (47%) in r²SCAN+rVV10, 1.94 (57%) in optB88-vdW and 1.76 (52%) in RPBE. Every one was too far uphill in every method, so the methods' spread doesn't show this error. VASP repeated three of them in all but RPBE, and was a further 0.05 to 0.36 eV uphill (2% to 13% of the error). In rev-vdW-DF2, 93 differences between them of over 0.3 eV (5.1 on average) were 15% off, and 95% had the right sign. So rev-vdW-DF2 missed our pass mark (0.5 eV and 15%). For 3 that burn two precursors' ligands, the mean absolute error was 5.53 eV (8.9% of the mean size) in rev-vdW-DF2, 4.46 (7.1%) in r²SCAN+rVV10, 5.67 (9.1%) in optB88-vdW and 4.88 (7.8%) in RPBE. So rev-vdW-DF2 missed our pass mark (the same).", "Against 15 barriers of small molecules on Ru, Rh, Ir and NiAl, derived from measurements (three are those of functionals that match molecular beams, one of them RPBE), the mean absolute error was 0.41 eV (46% of the mean size) in rev-vdW-DF2, 0.50 (55%) in r²SCAN+rVV10, 0.35 (39%) in optB88-vdW and 0.16 (18%) in RPBE. On average rev-vdW-DF2 put the 7 from the gas 0.56 eV (77%) too low, the 5 splittings on the surface 0.29 eV (31%) too low and the 3 recombinations 0.28 eV (22%) too high. In rev-vdW-DF2, 29 differences between them of over 0.2 eV (0.87 on average) were 58% off, and 86% had the right sign. So rev-vdW-DF2 missed our pass mark (0.2 eV and 25%, with differences under 50% off and 85% right in sign). RPBE met it. Trends between faces are barely tested. No measured case had a halogen, a precursor or a large ligand, or was on Mo or a silicide.", "Against 9 binding energies of H, O and small molecules on Ru, Rh and Ir, derived from measurements, the mean absolute error was 0.33 eV (29% of the mean size) in rev-vdW-DF2, 0.49 (43%) in r²SCAN+rVV10, 0.33 (29%) in optB88-vdW and 0.29 (25%) in RPBE. In rev-vdW-DF2, all of them were too strong. RPBE's error is mostly that of NH₃ and two alkanes, which it binds too weakly or not at all. In rev-vdW-DF2, 7 differences between them of over 0.2 eV (0.61 on average) were 25% off, and 100% had the right sign. So rev-vdW-DF2 missed our pass mark (0.2 eV and 25%, with differences under 50% off and 85% right in sign). Trends between faces are barely tested. No measured case had a halogen, a precursor or a large ligand, or was on Mo or a compound."], "this_network": {"fragments": 64, "steps": {"with a saddle": 98, "with no saddle on their lowest proposed path": 1, "with an estimated top": 1}, "layers": 15}, "how_steps_are_given": "Each functional's list is the reaction energy and the barrier (electronic, in eV), and log10 of the rate constant per second at 200, 300 and 400 °C. All are for the bare face, and count from reactants that lie apart, so crowding changes them. A rate is the constant times each reactant's coverage, and a landing's is for one site at its dose's pressure. The bonds and the prefactor are rev-vdW-DF2's, and the prefactor goes with the electronic barrier at 300 °C. The lists of fastest steps rank only scissions, chosen transfers and desorption, and not additions or most other reverse steps, which may be faster.", "cycle": {"simulation": "rev-vdW-DF2's at 250 °C", "outcome": "growth, off the film's composition, with solid C favoured; the deposit rises steeply with a longer dose of [Cu(Me-amd)]2, to several layers", "its last cycle's balance for each Cu atom, to two figures, without traces but with side reactions, which an endless supply of gas can make huge": "0.5 [Cu(Me-amd)]2(g) → Cu(s) + 0.63 CH3CHNCH3(g) + 0.12 CH2NH(g) + 0.37 C2H2(g) + 1.2 HCN(g) + 1.1 H2(g)", "route": "One closed route along that cycle's net flows, for one unit of Cu. Others run beside it, so its net reaction needn't be the balance. On balance this route takes up no Al(N(CH3)2)3 and H2.", "net": {"reaction": "1/2 [Cu(Me-amd)]2(g) → Cu(s) + CH3CHNCH3(g) + HCN(g) + 1/2 H2(g)", "electronic energy, and free energy at 200, 300 and 400 °C with each gas at 1 bar, in eV": {"rev-vdW-DF2": [1.43, -0.34, -0.65, -0.97], "r²SCAN+rVV10": [1.47, -0.3, -0.61, -0.93], "optB88-vdW": [1.39, -0.38, -0.69, -1.01], "RPBE": [0.99, -0.77, -1.09, -1.4]}, "agreement": "The functionals agree on the sign at 300 °C, where they differ by up to 0.48 eV, or 63% of its mean size.", "by_other_methods": {"about": "Enthalpy at 298 K, partly from measurement. The gases and the solid's free atoms are in each method, in Gaussians, with rev-vdW-DF2's vibrations. The atoms condense by their elements' measured enthalpies of sublimation (CRC Handbook, 2000), and a compound forms from its elements in rev-vdW-DF2. It has no spin–orbit coupling, whose lowering of a heavy atom would put deposition further downhill. No rate or simulation uses it. Against the tabulated enthalpies of 12 reductions of gaseous halides and oxides by H₂, the mean absolute error was 0.46 eV (20% of the mean size) in ωB97M-V, 0.55 (23%) in ωB97M(2) and 0.35 (15%) in CCSD(T). So ωB97M-V missed our pass mark (0.5 eV and 15%). On the 26 reactions by which the slabs' methods were checked, the mean absolute error was 0.72 eV (21% of the mean size) in ωB97M-V, 0.85 (25%) in ωB97M(2) and 0.32 (9.4%) in CCSD(T). On the 3 that burn ligands, the mean absolute error was 1.68 eV (2.7% of the mean size) in ωB97M-V, 1.68 (2.7%) in ωB97M(2) and 0.32 (2.1%) in CCSD(T) (on the 1 that gave a value). No scored case had Rh or Ir.", "enthalpy_at_25_°C_eV": {"CCSD(T)": 1.34, "ωB97M-V": 1.07, "ωB97M(2)": 1.34}}}, "doses": [{"dose": "[Cu(Me-amd)]2", "sum": "1/2 [Cu(Me-amd)]2(g) → Cu(s) + CH3CHNCH3(g) + HCN(g) + 1/2 H2(g)", "steps": [{"step": "[Cu(Me-amd)]2(g) → 2 Cu(Me-amd)*", "times": "1/2", "rev-vdW-DF2": [-4.31, 0.0, 3.7, 3.6, 3.6], "r²SCAN+rVV10": [-4.68, 0.0, 3.7, 3.6, 3.6], "optB88-vdW": [-4.41, 0.0, 3.7, 3.6, 3.6], "RPBE": [-2.91, 0.0, 3.7, 3.6, 3.6]}, {"step": "Cu(Me-amd)* → Cu* + Me-amd*", "rev-vdW-DF2": [-0.3, 0.27, 9.5, 10.0, 10.3], "r²SCAN+rVV10": [-0.39, 0.35, 8.6, 9.2, 9.7], "optB88-vdW": [-0.37, 0.21, 10.0, 10.4, 10.7], "RPBE": [-0.16, 0.42, 7.8, 8.6, 9.1], "bonds_at_the_saddle": "Cu–N 2.89 Å", "log10_prefactor": 12.3}, {"step": "Me-amd* → CH3CNCH3* + CH3N*", "rev-vdW-DF2": [-0.58, 0.47, 8.4, 9.1, 9.7], "r²SCAN+rVV10": [-0.67, 0.5, 8.1, 8.9, 9.4], "optB88-vdW": [-0.68, 0.36, 9.5, 10.1, 10.4], "RPBE": [-0.42, 0.72, 5.7, 6.9, 7.8], "bonds_at_the_saddle": "C–N 2.03 Å", "log10_prefactor": 13.2}, {"step": "CH3N* → CH2N* + H*", "rev-vdW-DF2": [0.79, 1.35, -0.3, 2.0, 3.6], "r²SCAN+rVV10": [0.89, 1.41, -1.0, 1.4, 3.1], "optB88-vdW": [0.72, 1.32, 0.0, 2.3, 3.8], "RPBE": [0.84, 1.39, -0.7, 1.6, 3.3], "bonds_at_the_saddle": "C–H 2.48 Å", "log10_prefactor": 13.8}, {"step": "CH2N* → HCN* + H*", "rev-vdW-DF2": [0.9, 1.29, 1.1, 3.3, 4.8], "r²SCAN+rVV10": [1.16, 1.4, -0.1, 2.3, 3.9], "optB88-vdW": [0.76, 1.21, 2.0, 4.0, 5.4], "RPBE": [0.92, 1.33, 0.7, 2.9, 4.5], "bonds_at_the_saddle": "C–H 1.96 Å", "log10_prefactor": 14.6}, {"step": "CH3CNCH3* + H* → CH3CHNCH3*", "rev-vdW-DF2": [-0.78, 0.35, 8.8, 9.5, 10.0], "r²SCAN+rVV10": [-0.98, 0.23, 10.1, 10.5, 10.9], "optB88-vdW": [-0.71, 0.4, 8.3, 9.1, 9.6], "RPBE": [-0.7, 0.33, 9.1, 9.7, 10.1], "bonds_at_the_saddle": "C–H 1.58 Å", "log10_prefactor": 12.6}, {"step": "CH3CHNCH3* → CH3CHNCH3(g)", "rev-vdW-DF2": [2.16, 2.16, -3.9, -0.1, 2.6], "r²SCAN+rVV10": [2.42, 2.42, -6.7, -2.3, 0.7], "optB88-vdW": [2.24, 2.24, -4.8, -0.8, 2.0], "RPBE": [1.15, 1.15, 6.8, 8.8, 10.2], "log10_prefactor": 18.9}, {"step": "HCN* → HCN(g)", "rev-vdW-DF2": [1.7, 1.7, -0.6, 2.5, 4.6], "r²SCAN+rVV10": [1.72, 1.72, -0.8, 2.4, 4.5], "optB88-vdW": [1.85, 1.85, -2.2, 1.2, 3.5], "RPBE": [1.1, 1.1, 5.8, 7.8, 9.2], "log10_prefactor": 17.5}, {"step": "2 H* → H2*", "times": "1/2", "rev-vdW-DF2": [0.13, 0.76, 5.3, 6.6, 7.6], "r²SCAN+rVV10": [0.1, 0.66, 6.5, 7.6, 8.4], "optB88-vdW": [0.22, 0.9, 3.9, 5.5, 6.6], "RPBE": [0.07, 0.81, 4.8, 6.2, 7.2], "bonds_at_the_saddle": "H–H 1.10 Å", "log10_prefactor": 13.3}, {"step": "H2* → H2(g)", "times": "1/2", "rev-vdW-DF2": [0.05, 0.05, 11.3, 11.2, 11.2], "r²SCAN+rVV10": [0.05, 0.05, 11.3, 11.3, 11.2], "optB88-vdW": [0.06, 0.06, 11.2, 11.1, 11.1], "RPBE": [-0.01, 0.0, 12.0, 11.8, 11.6], "log10_prefactor": 11.7}, {"step": "Cu* → Cu(s)", "reaction_energy_eV": {"rev-vdW-DF2": -0.4, "r²SCAN+rVV10": -0.4, "optB88-vdW": -0.36, "RPBE": -0.32}}]}]}, "competing_reactions": {"fastest_steps_of_each_reactant_and_ligand": {"Cu(Me-amd)*": [{"step": "Cu(Me-amd)* → Cu* + Me-amd*", "values": "as above"}, {"step": "Cu(Me-amd)* → Cu(CH3NC(CH3)NCH2)* + H*", "rev-vdW-DF2": [0.19, 0.68, 5.5, 6.4, 7.1], "r²SCAN+rVV10": [0.27, 0.56, 6.8, 7.5, 8.0], "optB88-vdW": [0.12, 0.64, 6.0, 6.9, 7.5], "RPBE": [0.26, 1.3, -1.1, 1.0, 2.5], "bonds_at_the_saddle": "C–H 1.77 Å", "log10_prefactor": 12.4}, {"step": "Cu(Me-amd)* + H* → Cu* + HMe-amd*", "note": "Its top isn't a converged saddle, but is held where a learned potential's was.", "rev-vdW-DF2": [-0.16, 1.1, 0.4, 2.5, 3.9], "r²SCAN+rVV10": [-0.4, 0.97, 1.9, 3.6, 4.9], "optB88-vdW": [-0.16, 1.2, -0.6, 1.6, 3.2], "RPBE": [0.34, 1.34, -2.1, 0.3, 2.1], "log10_prefactor": 12.1}, {"step": "Cu(Me-amd)* → Cu(Me-amd)(g)", "rev-vdW-DF2": [4.42, 4.42, -26.7, -18.7, -13.2], "r²SCAN+rVV10": [4.83, 4.83, -31.0, -22.3, -16.2], "optB88-vdW": [4.48, 4.48, -27.3, -19.3, -13.6], "RPBE": [3.41, 3.41, -15.9, -9.8, -5.6], "log10_prefactor": 20.2}], "Al(N(CH3)2)3*": [{"step": "Al(N(CH3)2)3* → Al(N(CH3)2)2* + N(CH3)2*", "rev-vdW-DF2": [0.05, 0.87, 4.4, 6.0, 7.1], "r²SCAN+rVV10": [0.07, 1.09, 2.0, 4.0, 5.4], "optB88-vdW": [0.06, 0.84, 4.7, 6.2, 7.3], "RPBE": [0.04, 0.59, 7.3, 8.4, 9.1], "bonds_at_the_saddle": "Al–N 3.19 Å", "log10_prefactor": 13.6}, {"step": "Al(N(CH3)2)3* → Al(N(CH3)2)3(g)", "rev-vdW-DF2": [2.69, 2.69, -8.6, -3.8, -0.4], "r²SCAN+rVV10": [2.92, 2.92, -11.1, -5.8, -2.2], "optB88-vdW": [2.8, 2.8, -9.8, -4.7, -1.2], "RPBE": [1.07, 1.07, 8.6, 10.4, 11.7], "log10_prefactor": 19.8}], "H2*": [{"step": "H2* → H2(g)", "values": "as above"}, {"step": "H2* → 2 H*", "rev-vdW-DF2": [-0.13, 0.63, 3.9, 4.9, 5.5], "r²SCAN+rVV10": [-0.1, 0.56, 4.7, 5.5, 6.0], "optB88-vdW": [-0.22, 0.68, 3.5, 4.5, 5.2], "RPBE": [-0.07, 0.73, 2.8, 4.0, 4.7], "bonds_at_the_saddle": "H–H 1.10 Å", "log10_prefactor": 10.4}], "Me-amd*": [{"step": "Me-amd* → CH3CNCH3* + CH3N*", "values": "as above"}, {"step": "Me-amd* → CH3NC(CH3)NCH2* + H*", "rev-vdW-DF2": [0.19, 1.07, 2.4, 4.0, 5.2], "r²SCAN+rVV10": [0.15, 1.11, 2.0, 3.7, 4.9], "optB88-vdW": [0.15, 1.05, 2.6, 4.2, 5.4], "RPBE": [0.39, 1.48, -2.0, 0.4, 2.1], "bonds_at_the_saddle": "C–H 1.75 Å", "log10_prefactor": 13.5}], "N(CH3)2*": [{"step": "N(CH3)2* → CH3NCH2* + H*", "rev-vdW-DF2": [-0.22, 0.96, 4.2, 5.8, 6.9], "r²SCAN+rVV10": [-0.14, 1.19, 1.7, 3.7, 5.1], "optB88-vdW": [-0.31, 0.91, 4.7, 6.2, 7.3], "RPBE": [-0.16, 0.89, 5.0, 6.4, 7.4], "bonds_at_the_saddle": "C–H 1.99 Å", "log10_prefactor": 14.2}]}, "the_precursor_alone": {"about": "One dose and purge of the precursor on the clean face at 400 °C, in rev-vdW-DF2's simulation.", "gases_given_off_less_taken_up_per_nm2": {"H2(g)": 30, "HCN(g)": 18, "C2H2(g)": 17, "[Cu(Me-amd)]2(g)": -9.7, "CH3CHNCH3(g)": 8.1, "CH2NH(g)": 1.7, "CH3NC(CH3)NCH2(g)": 0.042}, "left_on_each_nm2": {"N*": 11, "Cu*": 2.0, "Al(Me-amd)*": 0.14}, "one_of_its_routes": "4/7 CuAl2(s) + [Cu(Me-amd)]2(g) → 2/7 Cu9Al4(s) + 2 CH3CHNCH3(g) + 2 HCN(g) + H2(g)", "steps": [{"step": "[Cu(Me-amd)]2(g) → 2 Cu(Me-amd)*", "values": "as above"}, {"step": "Cu(Me-amd)* → Cu* + Me-amd*", "times": "2", "values": "as above"}, {"step": "Me-amd* → CH3CNCH3* + CH3N*", "times": "2", "values": "as above"}, {"step": "CH3N* → CH2N* + H*", "times": "2", "values": "as above"}, {"step": "CH2N* → HCN* + H*", "times": "2", "values": "as above"}, {"step": "CH3CNCH3* + H* → CH3CHNCH3*", "times": "2", "values": "as above"}, {"step": "CH3CHNCH3* → CH3CHNCH3(g)", "times": "2", "values": "as above"}, {"step": "HCN* → HCN(g)", "times": "2", "values": "as above"}, {"step": "2 H* → H2*", "values": "as above"}, {"step": "H2* → H2(g)", "values": "as above"}, {"step": "Cu* → Cu(s)", "times": "2", "values": "as above"}, {"step": "9/14 CuAl2(s) → 1/14 Cu9Al4(s) + Al*", "times": "8/9", "reaction_energy_eV": {"rev-vdW-DF2": 0.19, "r²SCAN+rVV10": 0.25, "optB88-vdW": 0.14, "RPBE": 0.15}}, {"step": "9/4 Cu(s) + Al* → 1/4 Cu9Al4(s)", "times": "8/9", "reaction_energy_eV": {"rev-vdW-DF2": -0.75, "r²SCAN+rVV10": -0.91, "optB88-vdW": -0.67, "RPBE": -0.72}}]}, "by_thermodynamics": {"about": "Each reactant's most favourable overall reaction by itself or with the film, whatever its rate, among the calculated solids and this network's gases, by rev-vdW-DF2's free energy at 300 °C.", "[Cu(Me-amd)]2": {"reaction": "50/3 CuAl2(s) + [Cu(Me-amd)]2(g) → 8/3 Al4C3(s) + 56/3 CuAl(s) + 4 AlN(s) + 9 H2(g)", "electronic energy, and free energy at 200, 300 and 400 °C with each gas at 1 bar, in eV": {"rev-vdW-DF2": [-14.93, -20.02, -20.63, -21.26], "r²SCAN+rVV10": [-17.41, -22.5, -23.11, -23.74], "optB88-vdW": [-17.39, -22.48, -23.1, -23.72], "RPBE": [-9.84, -14.93, -15.54, -16.17]}, "agreement": "The functionals agree on the sign at 300 °C, where they differ by up to 7.57 eV, or 37% of its mean size."}, "Al(N(CH3)2)3": {"reaction": "20 CuAl2(s) + [Al(N(CH3)2)3]2(g) → 4 Al4C3(s) + 20 CuAl(s) + 6 AlN(s) + 18 H2(g)", "electronic energy, and free energy at 200, 300 and 400 °C with each gas at 1 bar, in eV": {"rev-vdW-DF2": [-13.67, -25.61, -27.24, -28.9], "r²SCAN+rVV10": [-15.95, -27.9, -29.53, -31.19], "optB88-vdW": [-16.88, -28.82, -30.45, -32.11], "RPBE": [-7.73, -19.67, -21.3, -22.96]}, "agreement": "The functionals agree on the sign at 300 °C, where they differ by up to 9.15 eV, or 34% of its mean size."}, "H2": "none"}, "decomposition_in_the_gas": {"method": "Single points in Gaussian bases in our DFT code, on PBE0-D3(BJ) structures, for the single steps that a search with the learned potential OrbMol-v2 found likeliest. Saddles have transition-state theory's rates, and bonds that break without one a ceiling, from rejoining at every collision. The rates are for 10 Pa of the vapour in 100 Pa of N2, and are forward ones alone, so less is lost where the products rejoin. Surfaces, chains and routes of several steps aren't counted, and can be far faster. Against 5 measured rates of silanes' and aluminium alkyls' eliminations at high pressure, the rates were off by a mean factor of 18.1 in ωB97M-V, 19.8 in PBE0-D3(BJ) and 86.0 in r²SCAN-D4. As free-energy barriers, in ωB97M-V, 8 differences between them of over 0.2 eV (0.68 on average) were 29% off, and 100% had the right sign. So ωB97M-V missed our pass mark (tenfold, with differences under 50% off and 85% right in sign). No transition metal's rate was checked, nor the slowing at low pressure. These rates aren't in the simulation.", "[Cu(Me-amd)]2": {"fastest_at_400_°C": "Cu(Me-amd) → CuH + CH3NC(CH3)NCH2", "doubts": ["These are the rates of the route through single Cu(Me-amd) alone, and neither the vapour's rate nor a ceiling on it: at 300 °C it's mostly oligomers, which may decompose far faster by themselves."], "log10 of the calculated channels' forward rate per second at 200, 300 and 400 °C": {"ωB97M-V": [-14.0, -7.5, -3.3], "PBE0-D3(BJ)": [-16.1, -9.0, -4.3], "r²SCAN-D4": [-18.1, -10.8, -6.0], "ωB97M(2)": [-18.1, -10.6, -5.7], "CCSD(T)": [-17.8, -10.3, -5.5]}, "notes_on_the_results": {"doubts": ["The splitting of Cu2(Me-amd)2 isn't counted as decomposition. In ωB97M-V, under 0.1% of the formula units in 10 Pa are single Cu(Me-amd) at 100 °C, and under 0.1% at 400 °C. The total lacks their reactions with each other, and the oligomers' own channels."]}}, "Al(N(CH3)2)3": {"fastest_at_400_°C": "Al(N(CH3)2)3 → AlH(N(CH3)2)2 + CH3NCH2", "doubts": ["These are the rates of the route through single Al(N(CH3)2)3 alone, and neither the vapour's rate nor a ceiling on it: at 300 °C it's mostly oligomers, which may decompose far faster by themselves.", "Some of these results are doubtful; see the notes after them."], "log10 of the calculated channels' forward rate per second at 200, 300 and 400 °C": {"ωB97M-V": [-10.5, -5.0, -1.2], "PBE0-D3(BJ)": [-9.6, -4.3, -0.5], "r²SCAN-D4": [-8.3, -3.2, 0.4], "ωB97M(2)": [-10.5, -5.0, -1.2], "CCSD(T)": [-10.8, -5.3, -1.4]}, "notes_on_the_results": {"doubts": ["The splitting of Al2(N(CH3)2)6 isn't counted as decomposition. In ωB97M-V, under 0.1% of the formula units in 10 Pa are single Al(N(CH3)2)3 at 100 °C, and 16.8% at 400 °C. The total lacks their reactions with each other, and the oligomers' own channels."]}}, "H2": {"fastest_at_400_°C": "H2 → 2 H", "log10 of a ceiling on the calculated channels' forward rate per second at 200, 300 and 400 °C": {"ωB97M-V": [-39.8, -31.6, -25.8], "PBE0-D3(BJ)": [-38.0, -30.1, -24.5], "r²SCAN-D4": [-39.4, -31.3, -25.6], "ωB97M(2)": [-39.8, -31.6, -25.8], "CCSD(T)": [-40.2, -31.9, -26.1]}}}}, "simulated_growth": {"about": "Simulated every 25 °C. Growth is the metal's atoms a nm² in the last cycle, and counts from 0.15. It's unlimited, as in chemical vapour deposition, if it's over 30 or if a dose of the precursor by itself still deposits over a quarter as much after 200 to 1,900 s of it, on the shared steps, which lack any traps or routes that this cycle's add. That deposit may then still be changing, by tenfold or more. What one reactant deposits otherwise is named at about that share, and etching is a net loss of the metal. Such rates assume an endless supply of gas. Self-limited growth needn't be saturated, since the cycle may clear the residues that stop a reactant by itself. A window is where growth is self-limited, the metal's share of the deposit is within 9 at.% of the film's, the precursor doesn't go on depositing with its residues, and no foreign solid is named. One is named only if it's favoured at the end of every dose (in unlimited growth, of the precursor's), among the elements and the incomplete set of compounds, nearly all binary, that were calculated. The face also has to hold over one atom a nm² of each of its foreign elements, even if only in whole ligands, so a solid may be favoured within a window too. Of several, the one that gains most for each of its atoms is named, though another may be more stable. Where the cycles swing, and no solid passes that test in all of them, one that passes it in over half of them is named. Here the precursor by itself gets up to 2,900 s, which end in up to 600 doses of 2 s. Wherever growth passed those tests as self-limited, up to five cycles were also run with the precursor's dose 100 times as long, and likewise with that of any co-reactant with Al or Zn. The precursor's part of a deposit is its metal, and that co-reactant's is all the rest. Unless that part was then under 4.5 atoms a nm², or under 7.5 times the usual growth, whole runs followed with the dose 10 and 100 times as long, and one that swings gives its mean. A rise from one length to the next is steep if each usual dose's length adds over 0.15 atoms a nm², and over a quarter of the usual growth. Growth doesn't count as self-limited where that part passes 45 atoms a nm² (80 for the precursor on a metal, with a co-reactant of Si or B, or with one of Al or Zn where the precursor alone deposits under 0.15) with or after a steep rise, even if it then levels off. Where the hundredfold dose gave under 45, but over 13.5 and over 22.5 times the usual growth, a dose 1,000 times as long was run too, which counts only if its own rise is steep. All those runs start from the clean face, which a longer dose can poison sooner, so a rise can be missed. The amounts are given up to 400 °C, and not for the further runs. All four functionals put every checked deposition from a halide, a carbonyl or RuO4 too far uphill, by about half of its enthalpy's mean size, so a lack of growth, or etching, may be false even where they agree.", "doubt": "Any metal from the precursor by itself grows at this compound face's rates, though it would soon cover the face, so such growth may be false. At 225 to 275 °C in rev-vdW-DF2; 300 °C in r²SCAN+rVV10; 225 to 250 °C in optB88-vdW; 275 to 300 °C in RPBE the deposit rises in step with the precursor's dose, though the precursor alone deposits almost nothing. That run has only the shared steps, and may crowd the precursor's own O, N or Si differently, so either result may be false. As the precursor lands, a ligand already lets go of much of its hold on the metal, so its binding includes that, and its first barriers aren't those of the whole molecule. Whether a search finds such a form is partly chance, and can make similar precursors' binding differ by over 2 eV. The precursor's carbon has no sink in the model's main runs, so any that stays shuts the face, and limits the growth by assumption. A lack of deposition by the precursor alone, or a window's upper end, is therefore no sign that it's stable. In the other limit, if its carbon can also become graphite with no barrier, which may be too easy, the precursor alone first goes on depositing at 625 °C in rev-vdW-DF2. Only bare C atoms and chains become graphite, so any other fragments can jam the face, and delay that by over 100 K. At 275 °C in r²SCAN+rVV10, where no growth is given, Cu starts to deposit within 200 more cycles, though perhaps not as the pure film. A functional was run so long at one temperature at most, so growth may start late at others too. At 150 to 200 °C in RPBE the cycles don't settle, but swing, and their mean is given. Such swings need the model's uniform layer, and may not be real. Near or below the simulated amounts of Cu*, CH* and N*, DFT's layers rebuild the face or react, so their saturation is unsure, and a real face may go on reacting.", "rev-vdW-DF2": {"outcomes": {"50 °C": "no growth of CuAl2, with solid AlN favoured", "75 to 125 °C": "no growth of CuAl2, with solid C favoured", "150 °C": "no growth of CuAl2, with solid C favoured; the co-reactant by itself, from the clean face, goes on depositing its own metal", "175 to 200 °C": "no growth of CuAl2, with solid C favoured", "225 °C": "growth, off the film's composition, with solid AlN favoured; the deposit rises steeply with a longer dose of [Cu(Me-amd)]2, to several layers", "250 to 275 °C": "growth, off the film's composition, with solid C favoured; the deposit rises steeply with a longer dose of [Cu(Me-amd)]2, to several layers", "300 to 650 °C": "unlimited growth, off the film's composition, with solid C favoured"}, "°C": [100, 150, 200, 250, 300, 350, 400], "Cu in a cycle": [0, 0, 0, 6.6, 75, 840, 6100], "Al in a cycle": [0, 0, 0, 0, 0, 0, 0], "Cu from the precursor alone, with no sink for its carbon": [0, 0, 0, 0.0062, 0, 0, 0], "Cu from the precursor alone, if its residues can form solids, and its carbon graphite, with no barrier": [0, 0, 0, 0.0062, 0, 0, 0], "atoms from Al(N(CH3)2)3 alone, in one dose after a long exposure of the clean face": [0.0065, 0.3, -0.0098, 0, 0, 0, 0], "atoms a nm² in a cycle with longer doses of [Cu(Me-amd)]2": {"225 °C, where a longer dose's amounts are still changing": {"times as long": [1, 10, 100], "Cu": [0.48, 4.1, 79]}, "250 °C, where a longer dose's amounts are still changing": {"times as long": [1, 10, 100], "Cu": [6.6, 42, 530]}, "275 °C, where a longer dose's amounts are still changing": {"times as long": [1, 10, 100], "Cu": [20, 210, 2400]}}, "still_changing_in_the_last_cycle": "50 to 75 and 225 to 300 °C", "earlier_cycles_that_did_grow_where_the_last_doesn't,_if_ten_or_more": {"125 °C": 11}, "C left in broken ligands by its first dose": [11, 10, 8.6, 5.1, 4.6, 1.7, 0.026], "at_200_°C_where_the_cycles_give_no_growth": {"left_on_each_nm2": {"N*": 9.6, "CH2*": 9.1, "Cu*": 1.5, "Al(N(CH3)2)3*": 0.21}, "most_limiting_step": "The face is still slowly filling with N, of which the doses remove less than they bring."}}, "r²SCAN+rVV10": {"outcomes": {"50 to 100 °C": "no growth of CuAl2, with solid AlN favoured", "125 to 175 °C": "no growth of CuAl2, with solid C favoured", "200 °C": "no growth of CuAl2, with solid C favoured; the co-reactant by itself, from the clean face, goes on depositing its own metal", "225 to 250 °C": "no growth of CuAl2, with solid C favoured", "275 °C": "no growth of CuAl2, with solid AlN favoured", "300 °C": "growth, off the film's composition, with solid C favoured; the deposit rises steeply with a longer dose of [Cu(Me-amd)]2, to several layers", "325 to 650 °C": "unlimited growth, off the film's composition, with solid C favoured"}, "°C": [100, 150, 200, 250, 300, 350, 400], "Cu in a cycle": [0, 0, 0, 0, 17, 140, 1100], "Al in a cycle": [0, 0, 0, 0, 0, 0, 0], "Cu from the precursor alone, with no sink for its carbon": [0, 0, 0, 0, 0, 0, 0], "Cu from the precursor alone, if its residues can form solids, and its carbon graphite, with no barrier": [0, 0, 0, 0, 0, 0, 0], "atoms from Al(N(CH3)2)3 alone, in one dose after a long exposure of the clean face": [0, 0.0071, 0.6, 0, 0, 0, 0], "atoms a nm² in a cycle with longer doses of [Cu(Me-amd)]2": {"300 °C, where a longer dose's amounts are still changing": {"times as long": [1, 10, 100], "Cu": [17, 120, 1200]}}, "still_changing_in_the_last_cycle": "50 and 275 to 325 °C", "earlier_cycles_that_did_grow_where_the_last_doesn't,_if_ten_or_more": {"50 °C": 10, "75 °C": 19, "100 °C": 10}, "C left in broken ligands by its first dose": [12, 12, 9.2, 7.3, 5.0, 4.7, 2.4], "at_275_°C_where_the_cycles_give_no_growth": {"left_on_each_nm2": {"N*": 11, "CH2*": 8.9, "Cu*": 2.0, "CH*": 0.19}, "Cu in a cycle, as the mean of the last 20 of 200 more": 1.4, "most_limiting_step": "CH2N* → HCN* + H*, in the dose and purge of [Cu(Me-amd)]2. Its barrier on the bare face is 1.40 eV. Made ten times faster both ways, it raises the growth a few cycles later from 0.2 to 0.52, the most of 16 tried that pile up no residue. Over the last 20 of 200 more cycles the mean growth is 4.5 with that haste, and 1.4 without."}}, "optB88-vdW": {"outcomes": {"50 to 75 °C": "no growth of CuAl2, with solid AlN favoured", "100 to 200 °C": "no growth of CuAl2, with solid C favoured", "225 °C": "growth, off the film's composition, with solid AlN favoured; the deposit rises steeply with a longer dose of [Cu(Me-amd)]2, to several layers", "250 °C": "growth, off the film's composition, with solid C favoured; the deposit rises steeply with a longer dose of [Cu(Me-amd)]2, to several layers", "275 to 650 °C": "unlimited growth, off the film's composition, with solid C favoured"}, "°C": [100, 150, 200, 250, 300, 350, 400], "Cu in a cycle": [0.0078, 0, 0, 11, 130, 1900, 13000], "Al in a cycle": [0, 0, 0, 0, 0, 0, 0], "Cu from the precursor alone, with no sink for its carbon": [0, 0.013, 0, 0.0067, 0, 0, 0], "Cu from the precursor alone, if its residues can form solids, and its carbon graphite, with no barrier": [0, 0.013, 0, 0.0067, 0, 0, 0], "atoms a nm² in a cycle with longer doses of [Cu(Me-amd)]2": {"225 °C, where a longer dose's amounts are still changing": {"times as long": [1, 10, 100], "Cu": [0.81, 11, 210]}, "250 °C, where a longer dose's amounts are still changing": {"times as long": [1, 10, 100], "Cu": [11, 90, 1300]}}, "still_changing_in_the_last_cycle": "100, 225 to 250 and 325 °C", "C left in broken ligands by its first dose": [10, 11, 8.6, 5.0, 4.5, 1.7, 0.041], "at_200_°C_where_the_cycles_give_no_growth": {"left_on_each_nm2": {"N*": 9.8, "CH2*": 9.0, "Cu*": 3.5, "CH*": 0.21}, "most_limiting_step": "The face is still slowly filling with N, of which the doses remove less than they bring."}}, "RPBE": {"outcomes": {"50 to 75 °C": "no growth of CuAl2, with solid AlN favoured", "100 to 250 °C": "no growth of CuAl2, with solid C favoured", "275 °C": "growth, off the film's composition, with solid AlN favoured; the deposit rises steeply with a longer dose of [Cu(Me-amd)]2, to several layers", "300 °C": "growth, off the film's composition, with solid C favoured; the deposit rises steeply with a longer dose of [Cu(Me-amd)]2, to several layers", "325 to 550 °C": "unlimited growth, off the film's composition, with solid C favoured", "575 to 625 °C": "unlimited growth, off the film's composition, with solid AlN favoured", "650 °C": "unlimited growth, off the film's composition, with solid C favoured"}, "°C": [100, 150, 200, 250, 300, 350, 400], "Cu in a cycle": [0.0058, 0.014, 0.066, 0, 15, 190, 1600], "Al in a cycle": [0, -0.0099, -0.065, -0.0052, 0, 0, 0], "Cu from the precursor alone, with no sink for its carbon": [0, 0, 0, 0, 0, 0, 0], "Cu from the precursor alone, if its residues can form solids, and its carbon graphite, with no barrier": [0, 0, 0, 0, 0, 0, 0], "atoms a nm² in a cycle with longer doses of [Cu(Me-amd)]2": {"275 °C, where a longer dose's amounts are still changing": {"times as long": [1, 10, 100], "Cu": [3.6, 30, 390]}, "300 °C, where a longer dose's amounts are still changing": {"times as long": [1, 10, 100], "Cu": [15, 140, 2000]}}, "still_changing_in_the_last_cycle": "125, 225, 275 and 325 to 350 °C", "where_the_layer_swings_from_cycle_to_cycle_so_that_the_last_ones'_mean_is_given": "150 to 200 °C", "C left in broken ligands by its first dose": [11, 10, 6.0, 5.0, 4.8, 3.8, 2.7], "at_250_°C_where_the_cycles_give_no_growth": {"left_on_each_nm2": {"N*": 8.0, "CH2*": 3.7, "CH*": 3.3, "Cu*": 2.5}}}, "rev-vdW-DF2, if every adsorbate crowds every other": {"50 to 125 °C": "no growth of CuAl2, with solid AlN favoured", "150 to 200 °C": "no growth of CuAl2, with solid C favoured", "225 to 575 °C": "no growth of CuAl2, with solid AlN favoured", "600 to 650 °C": "no growth of CuAl2, with solid AlN favoured; the co-reactant by itself, from the clean face, goes on depositing its own metal"}}, "one_simulated_cycle": {"about": "Cycle 100 of rev-vdW-DF2's simulation at 250 °C, on each nm². Only the largest amounts are given.", "doses": [{"dose": "[Cu(Me-amd)]2", "gases_given_off_less_taken_up": {"HCN(g)": 7.0, "H2(g)": 5.2, "CH3CHNCH3(g)": 4.2, "[Cu(Me-amd)]2(g)": -3.3, "C2H2(g)": 2.5, "CH2NH(g)": 0.78, "CH3NC(CH3)NCH2(g)": 0.0082}, "left_after_its_purge": {"N*": 11, "Cu*": 6.4, "CH*": 2.8, "CH2*": 2.2, "CH3N*": 1.6}, "change_in_solids": {"Cu(s)": 6.6}}, {"dose": "Al(N(CH3)2)3", "gases_given_off_less_taken_up": {"H2(g)": 2.1, "HCN(g)": 1.1}, "left_after_its_purge": {"N*": 11, "Cu*": 6.4, "CH*": 4.8, "CH3N*": 0.56, "CH2*": 0.21}, "change_in_solids": {}}, {"dose": "H2", "gases_given_off_less_taken_up": {"H2(g)": 0.12, "HCN(g)": 0.11}, "left_after_its_purge": {"N*": 11, "Cu*": 6.4, "CH*": 4.9, "CH3N*": 0.44, "CH2*": 0.18}, "change_in_solids": {}}], "atoms_still_piling_up_in_each_cycle": {"H": 0.022, "N": 0.014}}, "simulated_window_up_to_400_°C": {"rev-vdW-DF2": "none", "r²SCAN+rVV10": "none", "optB88-vdW": "none", "RPBE": "none", "agreement": "No functional has one.", "rev-vdW-DF2, if every adsorbate crowds every other": "none"}}